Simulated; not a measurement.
{"formula": "Rb3Ca2UO6", "space_group": "C2/m", "property": "electric field gradients and quadrupole couplings", "method": {"name": "r²SCAN+U (U = 1 eV on uranium)", "program": "dft", "known_error": "In our tests on 74 crystals, none a known magnet or with a U, 83 quadrupole couplings lay typically 10% from the measured ones, but small ones can be far off, and in four salts with nearly degenerate d orbitals Fe's Mössbauer splittings were mostly 1.6 to 3 times too large."}, "notes": ["The gradients are for atoms at rest. Vzz is the tensor's principal value of largest size. A coupling is the size of eQVzz/h, for the isotope's tabulated quadrupole moment Q (Stone, IAEA, INDC(NDS)-0833, 2021). A site's number counts its element's sites in the structure's order.", "Spin–orbit coupling is left out, which can move the gradients at and beside U. In our tests it moved some heavy elements' by next to nothing, and Bi's in Bi₂Se₃ by over half.", "The gradients are those of the magnetic state, whose order, uneven filling of the orbitals or slight distortion can give a site a gradient or an asymmetry that the structure's symmetry forbids. Where it makes a site's atoms differ, the largest is given. An NQR line leaves out the hyperfine field of that order, which would split it.", "The remaining notes are on the crystal's structure and ground state.", "The ground state's moments on uranium are the spins alone, without the orbital moments that spin–orbit coupling brings. The real moments on uranium, and their order, may be quite different, or they may vanish.", "In our tests on UO₂, CeO₂ and CeF₃, the gap in r²SCAN+U was about 1 to 3 eV too narrow (against the measured gaps in Chen and Kaltsoyannis, J. Phys. Chem. C 126, 11426, 2022; Lukens et al., Chemical Science, 2023; and Itoh et al., Journal of Luminescence, 2009).", "With spin–orbit coupling a gap in r²SCAN+U is usually too narrow, so it needn't be nearer the real one than the gap without.", "r²SCAN+U can choose the wrong magnetic order, or give one to a crystal that really has none."], "caution": "The crystal's structure or ground state is in some doubt; see the notes after the results.", "values": {"sites": {"Rb1": {"Vzz_1e21_V_per_m2": -13.2, "asymmetry": 0.01, "Vzz_axis": "at 37° to its shortest bond (to O)", "isotope": "87Rb", "quadrupole_coupling_size_MHz": 42.6, "highest_NQR_line_MHz": 21.3}, "Rb2": {"Vzz_1e21_V_per_m2": -12.2, "asymmetry": 0.06, "Vzz_axis": "at 37° to its shortest bond (to O)", "isotope": "87Rb", "quadrupole_coupling_size_MHz": 39.5, "highest_NQR_line_MHz": 19.8}, "Ca": {"Vzz_1e21_V_per_m2": 3.08, "asymmetry": 0.08, "isotope": "43Ca", "quadrupole_coupling_size_MHz": 3.04, "highest_NQR_line_MHz": 0.65}, "U": {"Vzz_1e21_V_per_m2": null}, "O1": {"Vzz_1e21_V_per_m2": 0.29, "asymmetry": 0.46, "isotope": "17O", "quadrupole_coupling_size_MHz": 0.179, "highest_NQR_line_MHz": 0.052}, "O2": {"Vzz_1e21_V_per_m2": 0.32, "asymmetry": 0.07, "isotope": "17O", "quadrupole_coupling_size_MHz": 0.198, "highest_NQR_line_MHz": 0.059}}}, "structure": {"cell": {"a": 6.075, "b": 10.518, "c": 6.783, "beta": 107.27}, "sites": [["Rb", "2a", 0, 0, 0], ["Rb", "4g", 0, 0.3275, 0], ["Ca", "4h", 0, 0.1665, 0.5], ["U", "2d", 0, 0.5, 0.5], ["O", "4i", 0.2555, 0, 0.6804], ["O", "8j", 0.212, 0.3475, 0.678]], "relaxed_in": "r²SCAN+U (U = 1 eV on uranium)", "starting_structure": "a calculated one from the Alexandria database"}, "ground_state": {"method": "r²SCAN+U", "program": "dft", "energy_above_hull_meV_per_atom": 0, "magnetic_order": "ferromagnetic", "kind_of_order_is_decided_in_this_method": false}, "notes_on_the_results": {"notes": ["In 10²¹ V/m², Vzz comes out as +36.6 (asymmetry 0.04) at U. That isn't given as a value, since the f shell may be partly filled, and this calculation can't be relied on for which of its orbitals are filled.", "The remaining notes are on the crystal's structure and ground state.", "The magnetic order is undecided, since the lowest states are too close to rank with confidence.", "The gap depends on the order: in r²SCAN+U and on the same k-points, another state, with opposed spins and no net moment, has a gap that is 0.09 eV wider.", "The electrons with a U may settle in several states, and this is the lowest that a search found in this cell."]}, "run_times": {"this_property": ["r²SCAN+U single point with electric field gradients (12 atoms, 192 k-points, spin-polarised): 29 s on 16 vCPUs (Intel Xeon)."]}}